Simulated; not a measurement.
{"formula": "C2H10N12O", "space_group": "P-1", "property": "refractive index and optical absorption", "method": {"name": "r²SCAN+rVV10 by independent particles, moved to HSE06's gap, without excitons, local fields, phonons or spin–orbit coupling", "program": "dft", "known_error": "In our tests on three crystals of molecules or rare-gas atoms the refractive index was 6 to 9% too high, partly because their relaxed cells are denser than the measured ones."}, "notes": ["Local fields, which are strong in a molecule or a molecular ion, would lower the index most along its bonds, and can halve the birefringence, though they hardly changed a carbonate's.", "The onsets rest on HSE06's gap, which is too narrow in such crystals, and leave out excitons, which lower a real edge and so take back much of that error, or reverse it. In our two tests, that gap lay 0.3 and 0.4 eV above the measured edge of absorption.", "Coordinates of k are in the reciprocal axes of the conventional cell.", "The remaining notes are on the crystal's structure and ground state.", "In a crystal of molecules, the gap in r²SCAN+rVV10 was typically 35 to 45% narrower than by G₀W₀ in our tests."], "values": {"refractive_index_at_long_wavelengths": 1.76, "electronic_permittivity": 3.09, "refractive_index_at_589_nm": 1.79, "refractive_index_at_589_nm_by_polarisation": {"at 28° from a": 1.55, "at 26° from b": 1.88, "at 12° from c": 1.92}, "birefringence_at_long_wavelengths": 0.335, "birefringence_at_589_nm": 0.369, "abbe_number": 31, "onset_of_direct_absorption_at_1_per_μm_eV": 4.93, "onset_above_band_gap_eV": 0.3, "onset_of_direct_absorption_at_10_per_μm_eV": 4.98, "direct_absorption_at_589_nm_per_μm": 0, "efficiency_of_an_ideal_solar_cell_0.5_μm_thick_by_direct_absorption_percent": 0.0}, "structure": {"cell": {"a": 3.568, "b": 8.309, "c": 14.297, "alpha": 76.05, "beta": 82.04, "gamma": 87.72}, "sites": [["C", "2i", 0.0529, 0.2432, 0.1942], ["C", "2i", 0.1309, 0.2609, 0.2872], ["H", "2i", 0.0466, 0.1872, 0.6461], ["H", "2i", 0.2645, 0.1419, 0.934], ["H", "2i", 0.2225, 0.6121, 0.185], ["H", "2i", 0.3066, 0.1671, 0.74], ["H", "2i", 0.3576, 0.44, 0.8698], ["H", "2i", 0.3176, 0.6604, 0.0608], ["H", "2i", 0.3611, 0.8851, 0.1398], ["H", "2i", 0.3958, 0.0337, 0.6673], ["H", "2i", 0.4042, 0.751, 0.4602], ["H", "2i", 0.4586, 0.6228, 0.3872], ["O", "2i", 0.0977, 0.4636, 0.7177], ["N", "2i", -0.0028, 0.8638, 0.9233], ["N", "2i", 0.0767, 0.636, 0.8744], ["N", "2i", 0.051, 0.3964, 0.323], ["N", "2i", 0.104, 0.1008, 0.1657], ["N", "2i", 0.1039, 0.708, 0.947], ["N", "2i", 0.1588, 0.366, 0.4119], ["N", "2i", 0.3153, 0.1542, 0.6695], ["N", "2i", 0.2873, 0.1474, 0.3539], ["N", "2i", 0.2994, 0.2154, 0.429], ["N", "2i", 0.3882, 0.7415, 0.391], ["N", "2i", 0.4152, 0.1937, 0.868], ["N", "2i", 0.4331, 0.6516, 0.1252]], "relaxed_in": "r²SCAN+rVV10", "starting_structure": "a calculated one from the Materials Cloud three-dimensional crystals database, as copied in the data set Massive Atomic Diversity"}, "ground_state": {"method": "r²SCAN+rVV10", "program": "dft", "energy_above_hull_meV_per_atom": 312, "magnetic_order": "none"}, "notes_on_the_results": {"notes": ["Every transition is moved up by 0.99 eV, which makes the least direct gap 4.93 eV, as in HSE06. The band gap in HSE06 is 4.64 eV, and without phonons nothing is absorbed between the two.", "The transition across r²SCAN+rVV10's least direct gap, at a point near k = (−0.45, 0.29, 0.21), is weak: its Kane energy 2|p|²/m is 0.10 eV, as a mean over polarisations. The first transition at that point whose mean Kane energy is 1 eV or more lies 0.09 eV higher. But absorption is strong just above that gap, so the transition across the least direct gap doesn't describe the edge.", "Some polarisation reaches 1 per μm at 4.93 eV, and at 5.10 eV all of them do, a spread of 0.17 eV. The first polarisation lies at 21° from b and the last at 42° from a, 87° apart.", "Up to 12 eV, the mean ε₂, smoothed by 0.1 eV, has 5 peaks, of which the lowest in energy and the most prominent are 3.9 at 5.1 eV, 4.1 at 6.0 eV, 2.4 at 6.9 eV and 1.6 at 8.2 eV."]}, "run_times": {"this_property": ["HSE06 single point with band energies (50 atoms, 16 k-points, bands at 5 k-points): 19 s on 16 vCPUs (AMD EPYC).", "r²SCAN+rVV10 single point with independent-particle optics (50 atoms, 42 k-points, 192 bands, k·p interpolation between the k-points): 43 s on 16 vCPUs (Intel Xeon).", "r²SCAN+rVV10 single point with independent-particle optics (50 atoms, 42 k-points, 1 k-point for the optics, 71 empty bands): 35 s on 16 vCPUs (Intel Xeon).", "Together these used 26 vCPU-minutes."]}}